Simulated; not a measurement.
{"formula": "YNi3Si2", "space_group": "P6_3/mmc", "property": "Bader charges", "method": {"name": "r²SCAN, with Bader's analysis of the density", "program": "our DFT code", "known_error": "In our tests on over 100 crystals, our DFT code's and VASP's mean charges of an element differed by 0.01 e in the median, and by about 0.3 e at most, in perchlorates, where our DFT code's match a calculation with all the electrons."}, "notes": ["Sites are numbered by element in the order of the structure's list, and are given only where an element's atoms differ by 0.05 e or more.", "A Bader charge is not an oxidation state: in a salt it's usually smaller, and in an alloy it also counts how the atoms share the space.", "Our own script averages the atoms' charges, and gives any maximum of the density on a bond between two like atoms of a non-metal or metalloid to those atoms.", "Electrons between the atoms, as in an electride, count as an atom's unless the density has a maximum there."], "caution": "The crystal's structure or ground state is in some doubt; see the notes after the results.", "values": {"mean_charges_e": {"Y": 1.74, "Ni": -0.55, "Si": -0.05}, "charges_of_unlike_sites_e": {"Ni1": -0.06, "Ni2": -0.79}, "mean_basin_volumes_Å3": {"Y": 15.1, "Ni": 13.3, "Si": 15.1}}, "structure": {"cell": {"a": 3.904, "c": 12.906}, "sites": [["Y", "2b", 0, 0, 0.25], ["Ni", "2a", 0, 0, 0], ["Ni", "4f", "1/3", "2/3", 0.0847], ["Si", "4f", "1/3", "2/3", 0.5962]], "relaxed_in": "r²SCAN", "starting_structure": "a calculated one from the Alexandria database"}, "ground_state": {"method": "r²SCAN", "program": "our DFT code", "energy_above_hull_meV_per_atom": 34, "magnetic_order": "none"}, "notes_on_the_results": {"notes": ["The remaining notes are on the crystal's structure and ground state.", "The crystal lies 34 meV per atom above another structure of this formula, one from Alexandria in space group C2/m."]}, "run_times": {"this_property": ["Our DFT code, r²SCAN single point with Bader charges (12 atoms, 676 k-points): 74 s on 4 vCPUs (Intel Xeon)."]}}